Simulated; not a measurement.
{"material": "amorphous SiO₂/largely crystalline HfO₂ with an oxide layer of 50% Ge and 50% V, at 3.6×10¹⁴ cations/cm²", "family": "thinner and thicker dipole layers between amorphous silica and largely crystalline hafnia", "design": {"dopant": "V", "codopant": "Ge", "share": 50, "cations": 4}, "added_cations_1e14_per_cm2": {"Ge": 1.81, "V": 1.81}, "method": "Learned potentials made this structure. NEP89 quenched the two films, and PET-MAD relaxed them, and then, with every mass set to 25 u, melted the middle of the stack at 5000 K, held it at 3200 K for 4.5 ps, cooled it to 1400 K in 9 ps and then to 100 K, and relaxed it. r²SCAN at 500 eV (PAW, Γ point, dipole correction) then relaxed it for up to 12 steps, towards 0.12 eV/Å. Atoms tagged 0 stayed where the potentials put them, and those tagged 2 moved as one body. The undoped stacks' and crystalline oxides' values were calculated beforehand in the DFT code, with the same PAW files. A threshold shift is the vacuum step of a blank, which is the same stack with a layer of HfO₂, less this stack's. The blank's layer has as many cations as this one. What HSE06 adds to the blank is taken from a blank with eight. No cell was tested for whether bonds still join the silica to the hafnia.", "check_against_measurements": "At this dose the method failed its check. With La, Al and Y, mean shifts from the blank were 0.165 V off, where predicting no shift gives 0.166, though the three came out in the measured order. From the stack with no layer, which wasn't the check's zero, they were 0.05 V off. The measured values were interpolated or scaled from other doses, and the other elements and quantities are unchecked at this one. No measured shift was compared for Ge. No measured shift was compared for V.", "limits": "There is no silicon channel, gate metal or fixed charge, and the layer was put at the interface by hand. The potentials have no explicit long-range electrostatics. PET-MAD's energies favour large dipoles more than r²SCAN's do, so it probably exaggerates differences between layers. The slab's free faces can set its gap. The melt's height is fixed by an assumed volume for each oxide, which the added thickness mostly repeats.", "note": "This is one small glass. Its step scatters from glass to glass by 0.6 to 1.2 V, depending on the layer, so only the mean of many is a prediction. A state's shares are as the DFT code divides it among the atoms, and another division would give other shares.", "zero_of_the_shifts": "The blank only adds HfO₂ to HfO₂, which should shift nothing, yet its vacuum step lies 0.21 ± 0.05 V from that of the stack with no layer, for an unknown cause. So the zero of these shifts is unsure by about that much, and those from the blank were mostly more negative than the measured ones. This layer's mean shift is negative from the blank and positive from the stack with no layer, so the calculation doesn't show which way it moves a threshold.", "threshold_shift_of_all_cells_V": {"mean": -0.14, "standard_error": 0.072, "cells": 121, "mean_from_the_stack_with_no_layer": 0.063}, "r2SCAN": {"vacuum_step_hafnia_less_silica_eV": -1.942, "slab_gap_eV": 2.027, "highest_filled_state_shares": {"O": 0.96, "Si": 0.01, "Hf": 0.03, "V": 0.0, "Ge": 0.0}, "lowest_empty_state_shares": {"O": 0.23, "Si": 0.0, "Hf": 0.03, "V": 0.73, "Ge": 0.0}, "threshold_shift_V": 0.304, "largest_force_left_eV_per_angstrom": 0.086, "dopants": {"Ge": {"effective_coordination_number": 4.33, "oxygen_bond_angstrom": 1.783, "share_of_its_oxygens_on_Si": 0.38, "share_of_its_oxygens_on_Hf": 0.38}, "V": {"effective_coordination_number": 4.53, "oxygen_bond_angstrom": 1.776, "share_of_its_oxygens_on_Si": 0.4, "share_of_its_oxygens_on_Hf": 0.5}}, "Si_O_Si_bridges": 43, "oxygens_on_one_Si": 10, "O_O_bonds": 0}, "HSE06_on_that_structure": {"vacuum_step_hafnia_less_silica_eV": -2.03, "slab_gap_eV": 3.279}, "structure_from_the_learned_potentials": {"cell_angstrom": [10.5, 10.5, 28.0], "elements": "O O Si O Si O Si O O O O Si O Si O O Si O O O O O O Si O O O O Si O O O Si Si Si O O Si O O Si O Si O O Si Si O O Si O Si Si O Si Si O O O O O O O O O O O Si O O Si Si O O Hf Hf O O O Hf Hf O O O O Hf Hf O Hf O Hf Hf O O O O O O O Hf Hf O O O O O O O O O Hf Hf O O O Hf Hf O O Hf O Hf O O O O Hf O Hf Hf O Hf Hf O O O O O Hf O Hf O O O O V O O O O V Ge Ge O O O O", "tags": "0000110011101101010100000011000010000101101100111010111101000110010010101112212211121221222121112122111121111221121212222122211122211222121212211111111111111", "positions_angstrom": [[2.664, 7.051, 7.509], [5.564, 3.476, 7.981], [6.219, 0.589, 7.011], [2.446, 10.055, 8.921], [3.906, 2.983, 11.823], [5.945, 0.798, 10.679], [6.163, 3.412, 6.48], [1.375, 8.033, 5.476], [7.982, 9.752, 10.063], [6.852, 6.549, 10.177], [10.467, 7.563, 12.25], [8.824, 4.387, 7.298], [6.317, 5.41, 13.364], [6.3, 3.813, 13.729], [7.292, 1.156, 8.123], [0.92, 5.51, 10.861], [5.41, 6.345, 5.987], [3.873, 7.112, 9.832], [6.736, 7.254, 5.677], [0.132, 10.252, 10.129], [0.376, 8.959, 7.728], [8.032, 5.595, 7.978], [9.531, 3.603, 8.538], [0.558, 3.048, 8.56], [3.46, 4.846, 8.559], [6.916, 9.828, 6.276], [5.42, 5.353, 17.267], [7.459, 7.974, 12.54], [0.179, 8.973, 6.13], [4.008, 6.889, 5.293], [3.392, 2.081, 8.581], [5.607, 4.732, 5.663], [1.055, 3.983, 11.385], [7.649, 8.38, 6.468], [3.836, 6.4, 8.436], [9.908, 4.815, 6.158], [5.872, 1.86, 6.014], [9.225, 10.492, 10.862], [5.21, 6.528, 7.585], [1.253, 7.938, 9.927], [8.924, 4.347, 12.936], [7.77, 8.082, 8.079], [3.887, 7.825, 11.263], [9.408, 6.974, 9.832], [9.162, 8.438, 5.831], [3.307, 0.58, 7.958], [7.998, 6.81, 9.052], [9.285, 10.042, 12.434], [8.574, 1.481, 10.543], [0.934, 4.253, 6.052], [2.484, 3.736, 12.122], [4.21, 3.451, 8.844], [7.294, 0.739, 9.76], [6.27, 3.547, 15.316], [1.034, 9.326, 9.147], [4.766, 0.212, 11.709], [0.987, 2.714, 5.431], [4.56, 3.514, 10.435], [1.383, 4.032, 7.582], [1.86, 5.415, 5.419], [4.829, 0.07, 7.707], [1.067, 3.009, 10.08], [10.299, 3.678, 12.364], [2.594, 0.757, 6.503], [7.766, 3.491, 6.499], [9.174, 4.972, 14.414], [0.278, 0.039, 5.623], [2.464, 6.873, 5.889], [4.226, 9.378, 10.989], [0.528, 1.597, 7.812], [0.253, 6.96, 10.719], [1.073, 1.298, 6.282], [2.721, 7.006, 18.156], [10.38, 5.041, 16.826], [9.113, 5.436, 18.497], [2.545, 8.772, 22.287], [1.074, 8.776, 20.893], [4.972, 3.203, 13.022], [9.045, 8.784, 20.686], [2.547, 1.771, 22.286], [6.47, 7.099, 17.562], [10.216, 1.738, 16.987], [8.389, 5.514, 11.939], [1.399, 0.024, 22.707], [1.398, 9.777, 14.656], [2.546, 5.269, 22.284], [10.462, 3.522, 21.171], [4.9, 1.698, 17.079], [7.799, 5.274, 22.271], [3.844, 7.021, 22.656], [5.209, 7.023, 21.181], [3.488, 1.741, 18.445], [3.843, 0.022, 22.662], [3.187, 9.818, 16.51], [7.715, 3.256, 13.109], [5.17, 8.529, 16.932], [9.046, 1.773, 20.689], [4.964, 3.459, 19.024], [1.078, 5.271, 20.888], [5.207, 0.023, 21.183], [3.806, 5.426, 18.616], [7.757, 6.902, 19.023], [2.521, 3.821, 18.377], [0.065, 9.068, 17.116], [3.791, 8.777, 20.701], [7.241, 1.372, 17.824], [10.346, 6.984, 19.072], [7.898, 3.769, 18.165], [5.002, 10.423, 18.887], [6.321, 8.774, 20.887], [5.21, 3.522, 21.18], [0.903, 3.398, 17.277], [10.311, 3.5, 19.01], [6.323, 1.771, 20.894], [8.454, 6.574, 16.727], [10.464, 7.023, 21.169], [3.558, 8.812, 18.392], [9.096, 7.026, 22.639], [6.653, 0.021, 22.705], [7.798, 8.774, 22.272], [9.049, 5.275, 20.686], [1.784, 7.948, 13.943], [1.399, 3.523, 22.707], [9.094, 0.026, 22.649], [3.795, 1.77, 20.7], [9.796, 0.059, 19.111], [1.266, 0.002, 16.531], [9.244, 7.957, 14.668], [7.801, 1.772, 22.276], [10.461, 0.026, 21.174], [3.843, 3.518, 22.656], [6.134, 3.322, 17.262], [9.02, 1.855, 18.59], [6.323, 5.274, 20.886], [6.654, 3.526, 22.702], [1.401, 7.02, 22.702], [5.065, 7.133, 19.098], [9.094, 3.524, 22.642], [9.294, 8.646, 18.542], [3.795, 5.269, 20.7], [4.514, 9.475, 15.046], [1.077, 1.774, 20.892], [6.655, 7.025, 22.7], [7.424, 9.231, 17.862], [2.332, 0.007, 18.65], [6.777, 6.481, 11.988], [2.208, 1.917, 16.76], [6.26, 10.424, 15.771], [2.573, 7.634, 12.144], [0.936, 6.529, 14.984], [6.24, 10.476, 17.434], [9.088, 8.398, 13.017], [9.742, 6.292, 15.417], [4.987, 10.326, 13.281], [5.139, 7.1, 12.004], [3.648, 7.846, 14.56], [3.642, 1.391, 11.695]]}, "structure_after_r2SCAN": {"cell_angstrom": [10.5, 10.5, 28.0], "elements": "O O Si O Si O Si O O O O Si O Si O O Si O O O O O O Si O O O O Si O O O Si Si Si O O Si O O Si O Si O O Si Si O O Si O Si Si O Si Si O O O O O O O O O O O Si O O Si Si O O Hf Hf O O O Hf Hf O O O O Hf Hf O Hf O Hf Hf O O O O O O O Hf Hf O O O O O O O O O Hf Hf O O O Hf Hf O O Hf O Hf O O O O Hf O Hf Hf O Hf Hf O O O O O Hf O Hf O O O O V O O O O V Ge Ge O O O O", "tags": "0000110011101101010100000011000010000101101100111010111101000110010010101112212211121221222121112122111121111221121212222122211122211222121212211111111111111", "positions_angstrom": [[2.664, 7.051, 7.509], [5.564, 3.476, 7.981], [6.219, 0.589, 7.011], [2.446, 10.055, 8.921], [4.014, 2.961, 11.818], [6.122, 1.061, 10.643], [6.163, 3.412, 6.48], [1.375, 8.033, 5.476], [8.017, 9.798, 10.109], [7.009, 6.687, 10.233], [10.564, 7.592, 12.041], [8.824, 4.387, 7.298], [6.389, 5.442, 13.245], [6.451, 3.848, 13.632], [7.292, 1.156, 8.123], [1.083, 5.49, 10.836], [5.41, 6.345, 5.987], [3.995, 7.101, 9.84], [6.736, 7.254, 5.677], [0.197, 10.134, 10.15], [0.376, 8.959, 7.728], [8.032, 5.595, 7.978], [9.531, 3.603, 8.538], [0.558, 3.048, 8.56], [3.46, 4.846, 8.559], [6.916, 9.828, 6.276], [6.342, 5.594, 17.081], [7.711, 7.932, 12.897], [0.179, 8.973, 6.13], [4.008, 6.889, 5.293], [3.392, 2.081, 8.581], [5.607, 4.732, 5.663], [1.182, 3.965, 11.36], [7.649, 8.38, 6.468], [3.836, 6.4, 8.436], [9.908, 4.815, 6.158], [5.872, 1.86, 6.014], [9.316, 10.507, 10.848], [5.21, 6.528, 7.585], [1.391, 7.847, 9.81], [9.089, 4.421, 12.871], [7.77, 8.082, 8.079], [4.145, 8.007, 11.148], [9.555, 6.877, 9.663], [9.162, 8.438, 5.831], [3.307, 0.58, 7.958], [8.082, 6.818, 9.021], [9.395, 10.122, 12.434], [8.766, 1.511, 10.448], [0.934, 4.253, 6.052], [2.579, 3.672, 12.134], [4.21, 3.451, 8.844], [7.43, 0.814, 9.729], [6.55, 3.648, 15.213], [1.085, 9.262, 9.125], [5.018, 0.291, 11.591], [0.987, 2.714, 5.431], [4.592, 3.529, 10.423], [1.383, 4.032, 7.582], [1.86, 5.415, 5.419], [4.829, 0.07, 7.707], [1.124, 2.994, 10.06], [10.427, 3.685, 12.336], [2.594, 0.757, 6.503], [7.766, 3.491, 6.499], [9.408, 5.104, 14.315], [0.278, 0.039, 5.623], [2.464, 6.873, 5.889], [4.597, 9.498, 10.721], [0.528, 1.597, 7.812], [0.364, 6.903, 10.593], [1.073, 1.298, 6.282], [3.598, 7.275, 18.013], [11.127, 5.212, 16.555], [9.983, 5.703, 18.295], [3.514, 9.041, 22.053], [2.044, 9.044, 20.659], [5.107, 3.206, 12.997], [10.015, 9.052, 20.452], [3.516, 2.039, 22.052], [7.373, 7.358, 17.334], [11.103, 2.028, 16.736], [8.53, 5.585, 11.883], [2.369, 0.292, 22.473], [1.987, 10.122, 14.487], [3.515, 5.537, 22.05], [11.432, 3.79, 20.937], [5.819, 1.873, 17.112], [8.769, 5.542, 22.037], [4.813, 7.29, 22.422], [6.178, 7.291, 20.947], [4.292, 2.08, 18.288], [4.812, 0.29, 22.428], [3.946, 10.023, 16.335], [7.878, 3.338, 13.02], [5.936, 8.551, 16.585], [10.015, 2.041, 20.455], [5.862, 3.763, 18.828], [2.047, 5.54, 20.654], [6.176, 0.291, 20.949], [4.726, 5.721, 18.388], [8.675, 7.202, 18.826], [3.419, 4.131, 18.123], [0.992, 9.259, 16.933], [4.761, 9.045, 20.466], [8.238, 1.614, 17.394], [11.24, 7.234, 18.828], [8.781, 3.995, 18.029], [6.105, 10.438, 18.642], [7.29, 9.042, 20.653], [6.179, 3.79, 20.946], [1.804, 3.673, 17.007], [11.265, 3.75, 18.765], [7.293, 2.039, 20.66], [9.2, 6.692, 16.515], [11.434, 7.291, 20.935], [4.477, 9.062, 18.195], [10.066, 7.294, 22.405], [7.622, 0.289, 22.471], [8.768, 9.042, 22.038], [10.018, 5.543, 20.452], [2.137, 8.195, 13.856], [2.368, 3.791, 22.473], [10.064, 0.294, 22.415], [4.765, 2.038, 20.466], [10.718, 0.335, 18.861], [2.044, 0.289, 16.307], [10.075, 8.129, 14.537], [8.77, 2.04, 22.042], [11.43, 0.294, 20.94], [4.813, 3.787, 22.422], [6.999, 3.554, 17.12], [9.928, 2.132, 18.345], [7.293, 5.542, 20.652], [7.623, 3.795, 22.468], [2.371, 7.288, 22.468], [5.984, 7.399, 18.882], [10.063, 3.793, 22.408], [10.166, 8.917, 18.321], [4.764, 5.537, 20.466], [5.129, 9.435, 14.87], [2.046, 2.042, 20.657], [7.624, 7.293, 22.466], [8.345, 9.434, 17.438], [3.363, 0.305, 18.572], [6.958, 6.588, 12.024], [3.096, 2.159, 16.589], [6.855, 10.64, 15.536], [2.812, 8.072, 12.036], [1.49, 6.432, 14.506], [7.135, 10.756, 17.156], [9.378, 8.464, 12.988], [10.374, 6.311, 15.158], [5.402, 10.333, 13.094], [5.355, 7.334, 12.012], [3.949, 7.965, 14.506], [3.794, 1.362, 11.709]]}, "run_times": ["melt and quench of 2 cells with the learned potential PET-MAD, 64 runs (157 atoms): 1,964 to 4,456 s each on 4 vCPUs (AMD EPYC, Intel Xeon).", "r²SCAN relaxation, 128 runs (157 atoms): 90 to 927 s each on 16 vCPUs (AMD EPYC, Intel Xeon).", "HSE06 single point, 4 runs (157 atoms): 409 to 701 s each on 16 vCPUs (AMD EPYC)."]}